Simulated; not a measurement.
{"formula": "ZrV2", "space_group": "Fd-3m", "property": "sound speeds, the Debye temperature, and rough estimates of the thermal conductivity", "method": {"name": "Christoffel's equation for sound, starting from the crystal as relaxed in vdW-DF-cx", "program": "VASP 6.6.1", "run_in": "vdW-DF-cx", "by_quantity": ["Debye temperature, longitudinal speed of sound, transverse speed of sound: vdW-DF-cx, from the elastic constants"], "in_general": "The elastic constants, from strained cells in the ground state's own method, give the speeds and the Debye temperature. Cahill's model gives the conductivity of a glass, and Slack's formula a rough one for the crystal, with no scattering calculated and the anharmonicity guessed from Poisson's ratio. In our test on 51 measured crystals, with r²SCAN's elastic constants, Slack's was typically off by a factor of 2.6, either way. The ground state's own program gives the stresses. Our own scripts fit the elastic constants to them, and apply the published formulas."}, "structure": {"origin_choice": 2, "cell": {"a": 7.266}, "sites": [["Zr", "8a", 0.125, 0.125, 0.125], ["V", "16d", 0.5, 0.5, 0.5]], "relaxed_in": "vdW-DF-cx", "starting_structure": "a measured one from the Crystallography Open Database"}, "values": {"longitudinal_sound_speed_of_a_polycrystal_in_km/s": 5.02, "shear_sound_speed_of_a_polycrystal_in_km/s": 1.4, "Debye_mean_of_the_sound_speeds_in_km/s": 1.59, "highest_sound_speed_in_any_direction_in_km/s": 5.14, "lowest_sound_speed_in_any_direction_in_km/s": 1.23, "acoustic_impedance_of_a_polycrystal_in_MRayl": 33.5, "Debye_temperature_from_the_elastic_constants_in_K": 188, "least_lattice_thermal_conductivity_at_300_K_by_Cahill's_model_in_W/(m_K)": 0.62, "lattice_thermal_conductivity_at_300_K_by_Slack's_formula_in_W/(m_K)": null}, "notes_on_the_results": {"notes": ["Sound, from the elastic constants by VASP's vdW-DF-cx: in a polycrystal 5.02 km/s lengthwise and 1.40 in shear, from a bulk modulus of 151 GPa, a shear modulus of 13.1 GPa and a density of 6.69 g/cm³. Its acoustic impedance is 33.5 MRayl.", "The three waves' speeds in km/s are 5.14, 1.23 and 1.23 along a. Over all directions they range from 1.23 to 5.14.", "Debye temperature: 188 K, from a mean speed of 1.59 km/s, which is over the single crystal's directions and weights the slowest waves most.", "Cahill's model gives 0.62 W/(m K) at 300 K for the conductivity that its lattice would have as a glass, which is roughly the least that it could have.", "In vdW-DF-cx it is a metal, whose electrons carry and scatter heat, so Slack's estimate is left out."]}, "run_times": {"this_calculation": ["The learned potential PET-OMat, finite-difference Hessian to precondition DFT's relaxation, 2 runs (6 atoms): 7 to 8 s each on 4 vCPUs (Intel Xeon).", "VASP, vdW-DF-cx relaxation in a fixed cell for the elastic constants, 2 runs (6 atoms, 13×13×13 k-mesh, 3 steps): 7.0 to 9.7 min each on 16 vCPUs.", "Together these used 4.5 vCPU-hours."]}}